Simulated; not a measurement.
{"formula": "SrHfSi2O7", "space_group": "P2_1/c", "property": "relaxed structure and formation energy", "method": {"name": "r²SCAN", "program": "dft", "known_error": "On oxides and halides in our tests, it missed measured formation enthalpies by 0.07 eV per atom and volumes by 1% on average. Its competing phases and elements may have used any of our builds. Put on one zero, their energies agreed within 0.13 meV per atom in nine of ten, but about one magnetic run in fifty ended in another state."}, "notes": ["A learned potential took the relaxation's first steps, and DFT finished it. No distortion of lower symmetry was looked for, except any that an order of spins or orbitals brings, so the crystal may be unstable against one.", "The values with spin–orbit coupling rest on a further run, with no atom moved. All the others leave it out.", "The hull is built from a list of measured and predicted phases of these elements, in the same method. Most of those were relaxed by a learned potential and then loosely by DFT, which in a few left the potential's cell as it was.", "In our tests the cohesive energies of 22 transition metals missed by 0.4 eV per atom on average, and a compound carries its elements' errors in proportion.", "A label such as Si1 counts that element's sites, in the structure's order.", "The formation energy is relative to fcc Sr (ferromagnetic in r²SCAN, unlike the real metal; the moments lower that metal by about 8 meV per Sr atom), hcp Hf, diamond Si and O₂ molecules.", "Our list of phases has no other structure of this formula, so none was compared.", "The gap in r²SCAN is typically 20 to 30% too narrow, by our tests."], "values": {"formation_energy_eV_per_atom": -3.37, "energy_above_hull_meV_per_atom": 0, "cohesive_energy_eV_per_atom": 6.77, "band_gap_eV": 5.77, "gap_is_direct": true, "least_direct_gap_eV": 5.77, "density_g_per_cm3": 4.95, "volume_Å3_per_atom": 13.25, "magnetic_order": "none", "formation_energy_with_spin_orbit_eV_per_atom": -3.369, "band_gap_with_spin_orbit_eV": 5.77, "least_direct_gap_with_spin_orbit_eV": 5.77, "dimensions_of_bonding": 3, "is_polar": false, "nearest_neighbours_Å": {"Si–O": 1.6, "Hf–O": 1.99, "Sr–O": 2.55}, "neighbours": {"Sr": "8 O (6 at 2.55 to 2.65 and 2 at 2.97 to 3.11 Å) [2 more O at 3.56 to 3.59 Å]", "Hf": "6 O at 1.99 to 2.17 Å [HfO₆ octahedron, angles 84 to 95°]", "Si1 and Si2": "4 O at 1.60 to 1.66 Å [SiO₄ tetrahedron, angles 101 to 117°]", "O1, O3, O4 and O7": "1 Si at 1.61 to 1.63 Å, 1 Hf at 2.05 to 2.11 Å (Si–O–Hf 127 to 151°) and 1 Sr at 2.55 to 2.65 Å", "O2": "1 Si at 1.64 Å, 1 Hf at 2.17 Å (Si–O–Hf 122°) and 2 Sr at 2.60 and 2.97 Å", "O5": "1 Si at 1.60 Å, 1 Hf at 1.99 Å (Si–O–Hf 166°) and 1 Sr at 3.11 Å", "O6": "2 Si at 1.65 and 1.66 Å (134° apart) and 1 Sr at 2.61 Å"}, "shortest_distances_of_other_pairs_Å": {"Si–Si": 3.04, "Sr–Si": 3.28, "Hf–Si": 3.33, "Sr–Hf": 3.75}, "lowest_mixture_of_other_formulas": [{"formula": "HfSiO4", "space_group": "I4_1/amd", "share_of_atoms": 0.545, "formation_energy_eV_per_atom": -3.451, "structure_is_from": "the Materials Project"}, {"formula": "SrSiO3", "space_group": "C2/c", "share_of_atoms": 0.455, "formation_energy_eV_per_atom": -3.271, "structure_is_from": "the Materials Project"}], "energy_above_that_mixture_meV_per_atom": -1}, "structure": {"cell": {"a": 7.765, "b": 8.045, "c": 10.056, "beta": 111.84}, "sites": [["Sr", "4e", 0.2166, 0.0198, 0.2042], ["Hf", "4e", 0.2429, 0.011, 0.7546], ["Si", "4e", 0.1762, 0.712, 0.9598], ["Si", "4e", 0.4349, 0.2476, 0.5426], ["O", "4e", 0.0252, 0.5908, 0.8487], ["O", "4e", 0.134, 0.595, 0.4059], ["O", "4e", 0.1954, 0.7038, 0.1252], ["O", "4e", 0.3093, 0.2283, 0.8755], ["O", "4e", 0.3254, 0.1363, 0.6177], ["O", "4e", 0.3693, 0.6525, 0.939], ["O", "4e", 0.4912, 0.0788, 0.1309]], "relaxed_in": "r²SCAN", "before_relaxation": {"source": "a calculated one from the Open Quantum Materials Database", "space_group": "P2_1/c", "cell": {"a": 7.739, "b": 7.979, "c": 10.014, "beta": 111.72}, "sites": [["Sr", "4e", 0.2143, 0.02, 0.2009], ["Hf", "4e", 0.2428, 0.0103, 0.7557], ["Si", "4e", 0.1757, 0.7115, 0.9607], ["Si", "4e", 0.4337, 0.2467, 0.5414], ["O", "4e", 0.0243, 0.59, 0.8475], ["O", "4e", 0.1345, 0.5916, 0.4088], ["O", "4e", 0.1936, 0.7054, 0.1274], ["O", "4e", 0.3084, 0.2313, 0.8725], ["O", "4e", 0.3206, 0.135, 0.6155], ["O", "4e", 0.3694, 0.6494, 0.9392], ["O", "4e", 0.49, 0.0771, 0.1301]]}}, "notes_on_the_results": {"notes": ["Through its 8 O, Sr shares edges with 1 Sr, 2 Hf and 3 Si, and corners with 3 Hf and 3 Si. Through its 6 O, Hf shares edges with 2 Sr, and corners with 3 Sr and 6 Si. Through its 4 O, Si1 shares edges with 2 Sr, and corners with 1 Sr, 3 Hf and 1 Si (Si–O–Si 134°). Through its 4 O, Si2 shares an edge with 1 Sr, and corners with 2 Sr, 3 Hf and 1 Si (Si–O–Si 134°).", "The relaxed crystal is itself among the listed phases, one from OQMD.", "No moments survive from a start with parallel spins.", "The band gap is direct, at Γ."]}, "run_times": {"relaxation_and_ground_state": ["The learned potential PET-MAD, first guess at the structure, which DFT may not use (44 atoms): 16 s on 4 vCPUs (AMD EPYC).", "r²SCAN single point, 2 runs (44 atoms): 18 s (3×3×3 k-mesh, spin-polarised) and 21 s (72 k-points) on 16 vCPUs (AMD EPYC).", "r²SCAN single point (44 atoms, 12 k-points): 27 s on 4 vCPUs (AMD EPYC).", "r²SCAN relaxation (44 atoms, 3×3×3 k-mesh, 6 steps): 32 s on 16 vCPUs (AMD EPYC).", "r²SCAN single point with band energies, 2 runs (44 atoms, 3×3×3 k-mesh): 24 s (bands at 21 k-points) and 29 s (bands at 51 k-points) on 16 vCPUs (AMD EPYC).", "r²SCAN+SOC single point with band energies (44 atoms, 12 k-points, bands at 11 k-points): 29 s on 16 vCPUs (AMD EPYC).", "Together these used 44 vCPU-minutes."]}}